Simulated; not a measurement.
{"formula": "CsGaNpBr6", "space_group": "P312", "property": "effective masses", "method": {"name": "r²SCAN+rVV10 without spin–orbit coupling or phonons, as the bare bands' conductivity masses, averaged over each edge's carriers at 300 K", "program": "The DFT code and BoltzTraP2 26.3.1"}, "notes": ["A carrier's mass is the harmonic mean over directions.", "The distance to the next band is the least at one k-point, among the states within 0.1 eV of the edge.", "A density-of-states mass is that of one band with both spins which would hold as many carriers.", "The moments are held in their order, which a real crystal may have lost at 300 K. Another order, even of nearly the same energy, can halve or double a heavy mass.", "In reality an actinide's 5f bands are much changed by spin–orbit coupling and by correlation, which are left out, so the figures for any edge that is made of them are only a rough guide.", "The remaining notes are on the crystal's structure and ground state.", "A partly filled 5f shell has several states in r²SCAN, and a calculation can end in one that is up to 0.1 eV per atom above the lowest, with another gap and another ranking of the magnetic orders.", "The ground state's moments on neptunium are the spins alone, without the orbital moments that spin–orbit coupling brings. The real moments on neptunium, and their order, may be quite different, or they may vanish.", "r²SCAN puts the filled 5f levels of neptunium too high and the empty ones too low, so the real gap may be much wider than r²SCAN's, as it was by 1.5 to 2 eV in our tests of three dioxides.", "r²SCAN+rVV10 can choose the wrong magnetic order, or give one to a crystal that really has none."], "caution": "Some of these results are doubtful; see the notes after them.", "values": {"electron_mass_mₑ": 28, "electron_masses_by_direction_mₑ": {"in the ab plane": 34, "along c": 21}, "electron_density_of_states_mass_mₑ": 9.3, "effective_density_of_conduction_states_at_300_K_per_cm3": 7.2e+20, "conduction_bottom_at": "A", "distance_to_the_next_conduction_band_of_its_spin_eV": 0.0, "distance_to_the_conduction_bottom_of_the_other_spin_eV": 0.65, "hole_mass_mₑ": 6.3, "hole_masses_by_direction_mₑ": {"in the ab plane": 8.9, "along c": 4.0}, "hole_density_of_states_mass_mₑ": 3.4, "effective_density_of_valence_states_at_300_K_per_cm3": 1.6e+20, "valence_top_at": "A", "distance_to_the_next_valence_band_of_its_spin_eV": 0.58, "distance_to_the_valence_top_of_the_other_spin_eV": 0.13}, "structure": {"cell": {"a": 7.75, "c": 7.095}, "sites": [["Cs", "1a", 0, 0, 0], ["Ga", "1d", "1/3", "2/3", 0.5], ["Np", "1f", "2/3", "1/3", 0.5], ["Br", "6l", 0.3944, 0.0254, 0.7259]], "relaxed_in": "r²SCAN+rVV10", "starting_structure": "a calculated one from the Alexandria database"}, "ground_state": {"method": "r²SCAN+rVV10", "program": "dft", "energy_above_hull_meV_per_atom": 174, "magnetic_order": "ferromagnetic", "kind_of_order_is_decided_in_this_method": false}, "notes_on_the_results": {"notes": ["The gap of these bands, 1.07 eV, is well under HSE06's, 1.96, so their edges may be other states than the real ones, or have other shapes.", "The remaining notes are on the crystal's structure and ground state.", "The magnetic order is undecided, since the lowest states are too close to rank with confidence. The spins lie 7.1 Å or more apart and hardly couple, so they would be paramagnetic at all but the lowest temperatures.", "The gap depends on the order: in r²SCAN+rVV10 and on the same k-points, another state, with opposed spins and no net moment, has a gap that is 0.10 eV wider."], "on_the_method": {"known_error": "We have no test on magnets or on bands as narrow as its electrons' and holes', whose masses depend strongly on the functional, and whose real carriers often hop as small polarons."}}, "run_times": {"this_property": ["r²SCAN+rVV10 single point with band energies, 4 runs (9 atoms, 150 k-points, spin-polarised): from 52 s (bands at 24 k-points) to 2.9 min (bands at 320 k-points) on 16 vCPUs (Intel Xeon), summing to 7.7 min.", "BoltzTraP2, band interpolation and Boltzmann transport (9 atoms, 6 bands, 113 irreducible k-points): 5 s on 4 vCPUs (Intel Xeon).", "Together these used 2.1 vCPU-hours."]}}